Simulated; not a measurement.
{"formula": "PbCO3", "space_group": "Pnma", "property": "point defect", "of": {"defect": "interstitial Li"}, "method": {"name": "r²SCAN supercell at one k-point, searched from several starting structures in PBEsol, corrected for its size, and set against HSE06's band edges", "program": "VASP 6.6.1, with our DFT code for the band edges and the permittivity, and pydefect 0.10.1 for the correction"}, "notes": ["Charges from +1 to −1 were calculated, in a supercell of 80 atoms whose images lie 10.5 Å apart. There, at one mean-value k-point, away from Γ, VASP relaxed seven defect structures with PBEsol, and then, with r²SCAN, the best at each charge that the defect held. A relaxation stops, often at its first step in the second functional, once it is predicted to gain under 4 meV more in the first or 8 meV in the second, and that gain is counted. One that runs out of steps may have up to 50 meV left. The size correction (after Kumagai and Oba) uses a static permittivity of 20 to 34 by axis.", "Only its likeliest places were calculated, so a lower one may have been missed. Only the nearest neighbours are listed, so longer bonds may be left out. In such a compound of Pb, HSE06's gap may be too wide as well as too narrow, and the levels' depths err with it. The edges' error also passes into the formation energies of charged states, and of those with a shallow or localised carrier.", "The remaining notes are on the crystal's structure and ground state.", "The gap in r²SCAN is typically 20 to 30% too narrow, by our tests.", "With spin–orbit coupling a gap in r²SCAN is usually too narrow, so it needn't be nearer the real one than the gap without."], "caution": "Some of these results are doubtful; see the notes after them.", "values": {"host_band_gap_eV": 4.63, "stable_charges": [1, 0], "further_charges_may_be_stable": true, "transition_levels": [{"charges": "+1/0", "above_valence_band_eV": 3.85, "below_conduction_band_eV": 0.78, "kind": "electron localised at the defect"}], "formation_energy_with_fermi_level_at_valence_band_top_eV": {"+1": -2.02, "0": 1.83}, "formation_energy_with_fermi_level_in_mid_gap_eV": 0.29, "growth_for_these_energies": {"favours_the_defect": "most", "chemical_potentials_from_elements_at_0_K_eV": {"Li": -2.44}, "in_equilibrium_with": ["elemental C", "solid Pb₂O(CO₃) from the Materials Project", "solid Li₂CO₃ from the Materials Project"]}, "unpaired_electrons": {"+1": 0, "0": 1}, "capture_of_a_carrier": {"charge_before": 0, "captures": "hole", "zero_phonon_line_eV": 3.85, "relaxation_energy_eV": 1.5, "mean_phonon_energy_meV": 41, "huang_rhys_factor": null, "classical_barrier_to_nonradiative_capture_eV": 0.92, "emission_peak_if_radiative_eV": 2.35, "emission_width_at_300_K_eV": 0.72}}, "structure": {"cell": {"a": 6.094, "b": 5.189, "c": 8.529}, "sites": [["Pb", "4c", 0.2459, 0.25, 0.0831], ["C", "4c", 0.0886, 0.25, 0.7397], ["O", "4c", 0.097, 0.25, 0.5888], ["O", "8d", 0.0906, 0.0351, 0.8155]], "relaxed_in": "r²SCAN", "starting_structure": "a calculated one from the Materials Project"}, "ground_state": {"method": "r²SCAN", "program": "our DFT code", "energy_above_hull_meV_per_atom": 0, "magnetic_order": "none"}, "notes_on_the_results": {"notes": ["Aligned by the mean electrostatic potential, HSE06's valence-band top lies 0.52 eV below r²SCAN's, and its conduction-band bottom 0.30 eV above r²SCAN's, whose gap is 3.81 eV with the supercell's settings. These values leave out spin–orbit coupling, which narrows the ground state's gap by 0.27 eV. Unless it is said below, a deep level stays put while those edges move, so its depth changes by that edge's shift.", "At the level (+1/0) the electron is localised on a single Pb (one with 5 O neighbours). Its energy is taken from the orbital that it fills, in the distorted cell with that orbital empty, since r²SCAN would spread it out, and moves with the conduction-band bottom from r²SCAN to HSE06.", "At a charge of +1, it has 3 O at 1.87 to 1.93 Å. At a charge of −1, it has 5 O at 1.97 to 2.18 Å, and one Pb atom has moved 1.0 Å away from it. At a charge of 0 the defect has the localised electron. 49% of its orbital is on one Pb, with 18% on another Pb nearby. The first Pb's 5 bonds to O, of 2.43 to 2.66 Å, change by between −0.01 and +0.03 Å. The Pb moves 0.45 Å relative to those neighbours.", "From its element at 0 K, whatever else that would form, it costs 2.44 eV less.", "At a charge of 0 the defect can capture a hole from the valence-band top, which frees 3.85 eV. The atoms then move, by 8.7 amu^½ Å in mass-weighted distance, and give 1.50 eV to phonons, so the emission peaks at 2.35 eV. Of that relaxation, 0.39 eV is the correction for the cell's size, mostly for the ions' polarisation beyond it. The motion and its forces are only those within the cell. By the forces that set off that motion, the phonons' mean energy is 41 meV, and so the Huang–Rhys factor is 37. That makes the band 0.58 eV wide at half its height in the cold, and 0.72 eV at 300 K. The two states' parabolas cross 0.92 eV up, which is the classical barrier to capture without light. Any error in HSE06's gap passes into these energies. Stiff modes rule the phonons' mean energy, and far softer ones the atoms' motion, so that Huang–Rhys factor can't be trusted. The hole is taken from its band's edge, though by this method it first traps itself in this crystal, by 0.83 eV, which would lower the zero-phonon line by as much. In our tests in GaN, this method's emission peaks were 0.15 to 0.9 eV too low.", "At a charge of −1 the defect has more electrons than its kind usually holds. The extra electrons may be trapped on the host's atoms beside it, and no run shows whether they would be lower if trapped far away.", "A charge more negative than 0 would be unusual for this defect, and isn't counted. By this method an electron also traps itself in the perfect crystal, by perhaps 0.20 eV, so no more than the rest of its depth binds it to the defect. Whether a charge more negative than 0 is stable isn't known, since that turns on an energy that this method can't give.", "These numbers aren't settled, and are only for information. With the Fermi level at the valence-band top, the formation energy came out at 6.13 eV at a charge of −1. Counted from the valence-band top, the runs put the level (0/−1) at 4.30 eV.", "O₂ is taken as no richer than at 1000 K and 1 bar, and all else is at 0 K. With the Fermi level less than 2.02 eV above the valence-band top its energy is below zero, so it would form until it had pushed the Fermi level back.", "The remaining notes are on the crystal's structure and ground state.", "The crystal's relaxation began in space group P2_1/c with 20 atoms in the primitive cell, and ended within 0.03 Å of the higher symmetry of space group Pnma."], "on_the_method": {"known_error": "This sort of defect wasn't checked systematically, but donors' levels deeper than 0.1 eV were 0.4 eV from measured ones on average, and anion vacancies' 0.6 eV; formation energies were 0.5 eV off for Schottky and Frenkel pairs, nearly all in halides, and a like calculation of neutral oxygen vacancies was 0.8 eV off."}}, "run_times": {"this_property": ["Our DFT code, r²SCAN single point, 2 runs (20 atoms): 13 s (36 k-points) and 24 s (144 k-points) on 4 vCPUs (AMD EPYC).", "Our DFT code, HSE06 single point with band energies (20 atoms, 24 k-points, bands at 1 k-point): 44 s on 16 vCPUs (AMD EPYC).", "Our DFT code, r²SCAN single point with band energies (20 atoms, 90 k-points, bands at 4 k-points): 19 s on 4 vCPUs (AMD EPYC).", "Our DFT code, r²SCAN DFPT Γ-point phonons, permittivity and Born charges with their ground state (20 atoms, 36 k-points, further k-points of its own for the field's response): 36 s on 16 vCPUs (AMD EPYC).", "pydefect, finite-size charge corrections, 13 runs: 1 to 6 s each on 4 vCPUs (AMD EPYC), summing to 37 s.", "Its runs, timed or not, include those on the perfect crystal, and any on an element, but not those behind its hull of competing phases."]}}